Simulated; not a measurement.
{"formula": "Mg2Tl", "space_group": "P-62m", "property": "orbital make-up of the electronic states", "method": {"name": "r²SCAN, with Löwdin's projections of the states", "program": "our DFT code", "known_error": "In our tests on 61 crystals, our DFT code and VASP agreed within 0.05 eV on a centre and 1 point on a share nine times in ten, but another choice of orbitals often changes a share by 10 to 60% of itself, and typically moves a centre by 0.1 eV, or by 0.3 for an early metal's d and 0.7 for a metal's p."}, "notes": ["Our DFT code projects the states on free atoms' orbitals, made orthogonal by Löwdin's method, and our own script averages over energy, so counts and shares are approximate.", "A shell's centre is the mean energy of the middle 80% of its filled states, over all its element's atoms, and its marks are the means around their 10% and 90% points. Its count includes its share of the bonds, so a formally empty shell has one too.", "Energies are from the Fermi level, and states are counted down to −17 eV. A shell may have gaps between its marks, so its centre is a mean and needn't be a level. Weight in a distant band can pull a mark far out, and the centre too.", "Densities of states are of both spins, and are converged to about 5%, except beside narrow peaks and in dips. Those at the Fermi level are averaged over about 0.1 eV, so beside a steep edge they take in its tail.", "The rest of the states lies in shells that aren't named, such as most elements' outer s, or in no orbital, as between the atoms. Most metals' empty p shells aren't projected on, so their neighbours' counts and shares take in part of that weight.", "These states are calculated without spin–orbit coupling, which would split Tl 6p."], "structure": {"cell": {"a": 8.116, "c": 3.633}, "sites": [["Mg", "3f", 0.3762, 0, 0], ["Mg", "3g", 0.7171, 0, 0.5], ["Tl", "1a", 0, 0, 0], ["Tl", "2d", "1/3", "2/3", 0.5]], "relaxed_in": "r²SCAN", "starting_structure": "a calculated one from the Materials Project"}, "values": {"filled_shells": {"Tl 6s": {"electrons_per_atom": 1.7, "centre_eV": -7.06, "lower_mark_eV": -8.8, "upper_mark_eV": -2.7}, "Tl 6p": {"electrons_per_atom": 3.6, "centre_eV": -2.43, "lower_mark_eV": -5.2, "upper_mark_eV": -0.5}}, "states_at_the_fermi_level_per_eV_per_atom": 0.34, "mean_states_per_eV_per_atom_in_ranges_from_the_fermi_level": {"−1.5 to 0 eV": 0.35, "−0.3 to 0 eV": 0.35, "0 to 0.3 eV": 0.31, "0 to 1.5 eV": 0.32}, "shares_at_the_fermi_level_percent": {"Tl 6p": 55, "Tl 6s": 6, "the rest": 39}, "states_at_the_fermi_level_per_eV_per_atom_of_its_element": {"Tl 6s": 0.064, "Tl 6p": 0.56}}, "ground_state": {"method": "r²SCAN", "program": "our DFT code", "energy_above_hull_meV_per_atom": 0, "magnetic_order": "none"}, "notes_on_the_results": {"notes": ["Within 1.5 eV of the Fermi level the density of states, per eV and atom and averaged over about 0.1 eV, is highest (0.45) at +1.45 eV. Within 1.5 eV of the Fermi level it is lowest (0.26) at +0.35 eV."]}, "run_times": {"this_property": ["Our DFT code, r²SCAN single point with density of states (9 atoms, 250 k-points, 1,800-point k-mesh for the density of states): 21 s on 16 vCPUs (AMD EPYC)."]}}